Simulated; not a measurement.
{"formula": "CeYbAl2O6", "space_group": "Imm2", "property": "plasma frequency and Fermi velocity", "method": {"name": "r²SCAN+U (U = 1 eV on Ce)", "program": "The DFT code and BoltzTraP2 26.3.1", "known_error": "In our tests on 28 metals, its plasma frequencies missed the measured ones by 13% in the median and were mostly too high, most of all in the magnets Fe and FeSn, at 1.7 and 2.6 times the measured."}, "notes": ["BoltzTraP2 interpolated the bands from 1460 irreducible k-points. The sums over the Fermi surface are at 300 K, without spin–orbit coupling, averaged over magnetic domains. The plasma frequency is Drude's, unscreened. All electrons are taken to have one mean free path λ, which isn't calculated. Correlations that make electrons heavier are left out.", "These figures depend on the U, and this method can leave a real Mott insulator metallic.", "These are the figures of the magnetic order that is given, and can change much with that order.", "Where Ce's 4f states lie at the Fermi level, their correlation can make the real velocity and plasma frequency far lower.", "The remaining notes are on the crystal's structure and ground state.", "r²SCAN binds trivalent Yb too weakly, by about 0.6 eV for each Yb atom beyond its usual error, and divalent YbCl₂ by 0.4, in our tests against measurement. It also puts Yb's filled 4f levels too high, which narrows the gap of a compound of divalent Yb or closes it.", "r²SCAN+U can choose the wrong magnetic order, or give one to a crystal that really has none."], "caution": "Some of these results are doubtful; see the notes after them.", "structure": {"cell": {"a": 5.255, "b": 7.452, "c": 5.284}, "sites": [["Ce", "2a", 0, 0, 0], ["Yb", "2b", 0, 0.5, 0.0179], ["Al", "4d", 0, 0.2506, 0.5045], ["O", "2a", 0, 0, 0.4339], ["O", "2b", 0, 0.5, 0.5864], ["O", "8e", 0.2455, 0.2911, 0.2487]], "relaxed_in": "r²SCAN+U (U = 1 eV on Ce)", "starting_structure": "a guess, made by putting other elements into another crystal's structure, and relaxing or resizing it with learned potentials"}, "values": {"plasma_frequency_eV": 0.18, "rms_fermi_velocity_1e5_m_per_s": 0.11, "resistivity_times_mean_free_path_1e-16_ohm_m2": 182, "lowest_plasma_frequency_eV": 0.11, "highest_plasma_frequency_eV": 0.25, "resistivity_times_mean_free_path_along_best_axis_1e-16_ohm_m2": 99.6, "resistivity_times_mean_free_path_along_worst_axis_1e-16_ohm_m2": 442}, "ground_state": {"method": "r²SCAN+U", "program": "dft", "energy_above_hull_meV_per_atom": 17, "magnetic_order": "antiferromagnetic"}, "notes_on_the_results": {"notes": ["The plasma frequency is 0.25 eV along c, 0.15 along b and 0.11 along a, with a root mean square of 0.18. On their own k-mesh, these sums have 1.08 states per eV and atom at the Fermi level.", "The resistivity times λ is 99.6 × 10⁻¹⁶ Ω m² along c, 236 along b and 442 along a, with a harmonic mean of 182.", "A plasma frequency under 0.2 eV may be mostly the k-mesh's noise.", "The remaining notes are on the crystal's structure and ground state.", "An order of the f orbitals shifts atoms by up to 0.05 Å, which is averaged out in the structure that is given.", "The crystal comes out as a metal with its U, which suits insulators: a U favours moments, and an order of charges or orbitals that would open a gap can be missed."]}, "run_times": {"this_property": ["r²SCAN+U single point with band energies, with its SCF unconverged, 14 runs (20 atoms, 480 k-points, spin-polarised): from 19 min to 66 min (both of those: bands at 320 k-points) on 16 vCPUs, summing to 7.8 h.", "r²SCAN+U single point with band energies, 7 runs (20 atoms, 480 k-points, spin-polarised): from 28 min (bands at 487 k-points) to 35 min (bands at 486 k-points) on 32 vCPUs (Intel Xeon), summing to 3.6 h.", "BoltzTraP2, band interpolation and Boltzmann transport, 3 runs (20 atoms, 4 bands): from 5 s (203 irreducible k-points) to 9 s (1,460 irreducible k-points) on 4 vCPUs (AMD EPYC), summing to 21 s.", "Together these used 241 vCPU-hours."]}}